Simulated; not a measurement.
{"formula": "SrGeF", "space_group": "R-3m", "property": "lattice thermal conductivity", "of": {"temperature_K": 600}, "method": {"name": "the phonons' Boltzmann equation with three-phonon, four-phonon and isotope scattering, and wave-like tunnelling between branches, on forces from r²SCAN", "program": "The DFT code, phono3py 4.13 and FourPhonon 1.3, with our own scripts for the force constants", "known_error": "In our test of r²SCAN near 300 K on 7 crystals with such strongly damped phonons, it was typically a factor of 1.4 from the measured value, and mostly too low."}, "notes": ["The crystal is taken as perfectly ordered, and any mixing of its elements on one kind of site, as in a solid solution, would usually lower the conductivity, and greatly if their masses differ widely.", "The conductivity is a mean over directions, for the perfect lattice as it is at 0 K, whether or not that survives to this temperature.", "The force constants were fitted to the forces in 124 randomly displaced supercells, with Born charges found by perturbation theory with r²SCAN.", "The strongest bonds set the cubic forces' share, which says little of a loosely held atom.", "The carriers' medians are weighted by the heat that each mode carries, and that of the free path needn't be the product of the other two. These medians follow whichever modes still carry the heat, so more scattering can raise them.", "Branches are counted from the lowest at each wavevector.", "The phonons' mesh has 2,025 wavevectors, and a listed mode's share of the heat is that of all its equivalent wavevectors together. The modes nearest Γ also stand for the longer waves that the mesh misses, so their shares, and those of the lowest frequencies, depend on the mesh.", "Tunnelling between branches is in the conductivity, and is left out of the shares of the heat and of the medians.", "Wavevectors q are in the reciprocal axes of the conventional cell."], "caution": "Some of these results are doubtful; see the notes after them.", "values": {"conductivity_W_per_m_K": 3.2, "conductivity_by_axis_W_per_m_K": {"a": 3.3, "b": 3.3, "c": 3.1}, "isotopically_pure_conductivity_W_per_m_K": 3.3, "conductivity_in_100_nm_grains_W_per_m_K": 2.6, "conductivity_by_axis_within_one_100_nm_grain_W_per_m_K": {"a": 2.6, "b": 2.6, "c": 2.5}, "frequency_below_which_heat_is_carried_in_100_nm_grains_cm-1": {"50%": 76, "90%": 133}, "percent_of_heat_by_the_lowest_three_branches_in_100_nm_grains": 64, "lattice_thermal_diffusivity_mm2_per_s": 1.7, "isochoric_heat_capacity_MJ_per_m3_K": 1.95, "heat_carriers": {"median_free_path_nm": 11, "median_speed_km_per_s": 2.4, "median_lifetime_ps": 4.3, "percent_of_heat_capacity_that_carries_half_the_heat": 2.3}, "frequency_below_which_heat_is_carried_cm-1": {"50%": 64, "90%": 127}, "percent_of_heat_by_frequency_cm-1": {"0 to 20": 12, "20 to 40": 21, "40 to 60": 14, "60 to 80": 17, "80 to 100": 14, "100 to 120": 11, "120 to 140": 6, "140 to 160": 3, "over 160": 3}, "percent_of_heat_by_branch": {"1": 27, "2": 22, "3": 22, "4": 7, "5": 7, "6": 4, "7 to 18": 10}, "modes_that_carry_the_most_heat": [{"branch": 1, "at": "q = (1/15, 0, 1/3)", "equivalent_wavevectors": 6, "frequency_cm-1": 18, "speed_km_per_s": 2.3, "lifetime_ps": 140, "percent_of_heat": 4.1}, {"branch": 3, "at": "q = (1/15, 0, 0)", "equivalent_wavevectors": 6, "frequency_cm-1": 31, "speed_km_per_s": 4.9, "lifetime_ps": 23, "percent_of_heat": 3.6}, {"branch": 3, "at": "q = (0, 1/15, 1/3)", "equivalent_wavevectors": 6, "frequency_cm-1": 35, "speed_km_per_s": 4.5, "lifetime_ps": 23, "percent_of_heat": 2.5}, {"branch": 1, "at": "q = (1/15, 0, 0)", "equivalent_wavevectors": 6, "frequency_cm-1": 17, "speed_km_per_s": 2.8, "lifetime_ps": 37, "percent_of_heat": 1.9}, {"branch": 3, "at": "q = (0, 0, 1/3)", "equivalent_wavevectors": 2, "frequency_cm-1": 20, "speed_km_per_s": 4.6, "lifetime_ps": 55, "percent_of_heat": 1.7}, {"branch": 2, "at": "q = (1/15, 0, 1/3)", "equivalent_wavevectors": 6, "frequency_cm-1": 19, "speed_km_per_s": 2.5, "lifetime_ps": 50, "percent_of_heat": 1.6}, {"branch": 2, "at": "q = (1/15, 0, 0)", "equivalent_wavevectors": 6, "frequency_cm-1": 18, "speed_km_per_s": 3.0, "lifetime_ps": 27, "percent_of_heat": 1.5}, {"branch": 1, "at": "q = (1/15, 1/15, 1/3)", "equivalent_wavevectors": 12, "frequency_cm-1": 30, "speed_km_per_s": 2.6, "lifetime_ps": 22, "percent_of_heat": 1.2}], "heat_capacity_weighted_anharmonic_linewidth_percent_of_frequency": 5.0, "that_linewidth_without_four_phonon_scattering_percent": 3.3, "cubic_forces_at_classical_thermal_displacements_percent_of_harmonic": 27, "four_phonon_percent_of_heat_carrying_phonons_scattering": 11, "tunnelling_percent_of_conductivity": 8}, "structure": {"cell": {"a": 4.085, "c": 25.956}, "sites": [["Sr", "6c", 0, 0, 0.1017], ["Ge", "6c", 0, 0, 0.3528], ["F", "6c", 0, 0, 0.1978]], "relaxed_in": "r²SCAN", "starting_structure": "a calculated one from the Alexandria database"}, "ground_state": {"method": "r²SCAN", "program": "dft", "energy_above_hull_meV_per_atom": 32, "magnetic_order": "none"}, "notes_on_the_results": {"notes": ["The conductivity would be 13% higher without four-phonon scattering, and unchanged in the relaxation-time approximation.", "Our own correction for the longest sound waves, which phono3py's mesh samples poorly, gives 8% of the conductivity.", "The grains' walls are taken to scatter every phonon. The conductivity in grains includes 0.25 W/(m K) of tunnelling, which was calculated again with the walls' scattering added to the modes' widths. The values by axis within one grain include tunnelling.", "Tunnelling isn't calculated again for the mean values without four-phonon scattering and with one isotope of each element, but is held at 0.24 W/(m K).", "By the fitted force constants, the lowest optical mode at Γ is 91 cm⁻¹, moving the atoms mostly perpendicular to c, with 94% of its kinetic energy on Sr; and the lowest mode of the waves that double the cell, at q = (0, 0, 3/2), is 49 cm⁻¹, moving the atoms mostly perpendicular to c, with 65% of its kinetic energy on Ge and 33% on Sr. A mode can be low because its atoms are heavy, so these shares needn't show which atom is held most loosely.", "At 600 K its phonons are strongly damped. Heat then also shifts their frequencies, which is left out, and can change the value by a third or more.", "A separate calculation of its harmonic spectrum, by frozen waves, found no imaginary mode at its own wavevectors.", "The remaining notes are on the crystal's structure and ground state.", "At its size, the gap in r²SCAN is typically 20 to 40% too narrow, by our tests, and can be under half the real one."]}, "run_times": {"this_property": ["Drawing of randomly displaced supercells: 1 s on 4 vCPUs (AMD EPYC).", "r²SCAN single point, 122 runs: from 10 s (24 atoms, 2×2×2 k-mesh) to 28 s (30 atoms, 12 k-points) on 4 vCPUs, summing to 36 min.", "r²SCAN single point, 6 runs: from 10 s (18 atoms, 48 k-points) to 21 s (30 atoms, 36 k-points) on 16 vCPUs (AMD EPYC), summing to 83 s.", "r²SCAN DFPT permittivity and Born charges with their ground state (6 atoms, 392 k-points, further k-points of its own for the field's response): 58 s on 16 vCPUs (AMD EPYC).", "phono3py and FourPhonon, phonon Boltzmann transport with three-phonon scattering and randomly sampled four-phonon processes, after a fit of force constants to given forces (6 atoms, 2,025 three-phonon q-points): 3.3 min on 16 vCPUs (AMD EPYC).", "Together these used 3.9 vCPU-hours."]}}